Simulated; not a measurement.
{"formula": "YMoN3", "space_group": "Cmcm", "property": "Bader charges", "method": {"name": "r²SCAN, with Bader's analysis of the density", "program": "our DFT code", "known_error": "In our tests on over 100 crystals, our DFT code's and VASP's mean charges of an element differed by 0.01 e in the median, and by about 0.3 e at most, in perchlorates, where our DFT code's match a calculation with all the electrons."}, "notes": ["Sites are numbered by element in the order of the structure's list, and are given only where an element's atoms differ by 0.05 e or more.", "A Bader charge is not an oxidation state: in a salt it's usually smaller, and in an alloy it also counts how the atoms share the space.", "Our own script averages the atoms' charges, and gives any maximum of the density on a bond between two like atoms of a non-metal or metalloid to those atoms."], "values": {"mean_charges_e": {"Y": 2.14, "Mo": 2.22, "N": -1.45}, "charges_of_unlike_sites_e": {"N1": -1.4, "N2": -1.48}, "mean_basin_volumes_Å3": {"Y": 12.6, "Mo": 11.6, "N": 14.5}}, "structure": {"cell": {"a": 3.435, "b": 13.099, "c": 6.018}, "sites": [["Y", "4c", 0, 0.1839, 0.25], ["Mo", "4c", 0, 0.4283, 0.25], ["N", "4c", 0, 0.9964, 0.25], ["N", "8f", 0, 0.3401, 0.0191]], "relaxed_in": "r²SCAN", "starting_structure": "a calculated one from the Alexandria database"}, "ground_state": {"method": "r²SCAN", "program": "our DFT code", "energy_above_hull_meV_per_atom": 16, "magnetic_order": "none"}, "notes_on_the_results": {"notes": ["The remaining notes are on the crystal's structure and ground state.", "The crystal lies 16 meV per atom above another structure of this formula, one from the Materials Project in space group C2/c.", "At its size, the gap in r²SCAN is typically 20 to 40% too narrow, by our tests, and can be under half the real one."]}, "run_times": {"this_property": ["Our DFT code, r²SCAN single point with Bader charges (10 atoms, 270 k-points): 14 s on 4 vCPUs (AMD EPYC)."]}}